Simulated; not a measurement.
{"formula": "EuRu2Ge2", "space_group": "I4/mmm", "property": "magnetic moments under pressure", "method": {"name": "r²SCAN, from cells of slightly less and more volume with the shape and atoms relaxed, at 0 K", "program": "dft", "known_error": "In our tests of r²SCAN on three strongly magnetic metals, the net moment's fall with pressure was within 12% of the measured one in two of them, but three times too small in YFe₂, and in 29 crystals whose d ln m/d ln V was 1 or more, another meta-GGA found no magnetic order in half, and typically differed by a factor of two in the rest."}, "notes": ["The remaining notes are on the crystal's structure and ground state.", "r²SCAN puts Eu's filled 4f levels too high, which narrows the gap of a compound of divalent Eu or closes it, and its volume can be 5% too small.", "r²SCAN can choose the wrong magnetic order in a metal."], "values": {"log_moment_slope_with_log_volume": 0.02, "hydrostatic_bulk_modulus_GPa": 105}, "structure": {"cell": {"a": 4.282, "c": 10.095}, "sites": [["Eu", "2a", 0, 0, 0], ["Ru", "4d", 0, 0.5, 0.25], ["Ge", "4e", 0, 0, 0.3633]], "relaxed_in": "r²SCAN", "starting_structure": "a calculated one from the Materials Project"}, "ground_state": {"method": "r²SCAN", "program": "dft", "energy_above_hull_meV_per_atom": 0, "magnetic_order": "ferromagnetic"}, "notes_on_the_results": {"notes": ["With 2% less and more volume (steps of 0.02 in ln V), and the shape and atoms relaxed, in the same magnetic order, the pressure changes by +2.23 and −1.96 GPa, which is a bulk modulus of 105 GPa. Each 1% of volume changes a by 0.26% and c by 0.48%.", "The integral of the spin density's size, which is 1.43 μB per atom, changes by −0.05% when squeezed and by +0.04% when stretched, so d ln m/d ln V is 0.02. The net moment changes by +0.001 and −0.001 μB per formula unit."]}, "run_times": {"this_property": ["r²SCAN relaxation in a fixed cell, 7 runs (5 atoms, 972 k-points, spin-polarised): from 10 s (2 steps) to 18 s (3 steps) on 16 vCPUs (AMD EPYC), summing to 96 s."]}}